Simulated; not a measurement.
{"formula": "RbK4Br5", "space_group": "I4/mmm", "property": "Bader charges", "method": {"name": "r²SCAN+rVV10, with Bader's analysis of the density", "program": "our DFT code", "known_error": "In our tests on over 100 crystals, our DFT code's and VASP's mean charges of an element differed by 0.01 e in the median, and by about 0.3 e at most, in perchlorates, where our DFT code's match a calculation with all the electrons."}, "notes": ["A Bader charge is not an oxidation state: in a salt it's usually smaller, and in an alloy it also counts how the atoms share the space.", "Our own script averages the atoms' charges, and gives any maximum of the density on a bond between two like atoms of a non-metal or metalloid to those atoms.", "The remaining notes are on the crystal's structure and ground state.", "The gap of a halide in r²SCAN+rVV10 is typically 25 to 35% too narrow, by our tests."], "values": {"mean_charges_e": {"Rb": 0.82, "K": 0.84, "Br": -0.84}, "mean_basin_volumes_Å3": {"Rb": 27.9, "K": 22.4, "Br": 48.5}}, "structure": {"cell": {"a": 4.676, "c": 33.008}, "sites": [["Rb", "2a", 0, 0, 0], ["K", "4e", 0, 0, 0.2009], ["K", "4e", 0, 0, 0.3989], ["Br", "2b", 0, 0, 0.5], ["Br", "4e", 0, 0, 0.1024], ["Br", "4e", 0, 0, 0.2998]], "relaxed_in": "r²SCAN+rVV10", "starting_structure": "a calculated one from the Alexandria database"}, "ground_state": {"method": "r²SCAN+rVV10", "program": "our DFT code", "energy_above_hull_meV_per_atom": 5, "magnetic_order": "none"}, "run_times": {"this_property": ["Our DFT code, r²SCAN+rVV10 single point with Bader charges (10 atoms, 128 k-points): 30 s on 4 vCPUs (Intel Xeon)."]}}